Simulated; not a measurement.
{"what": "The least recoil energy that knocks O off a surface, as in sputtering and in the ion step of plasma atomic layer etching", "surface": "bare α-quartz SiO₂(0001), closed by siloxane bridges", "kick": "It's given to the O atom, along the outward normal.", "series": "Other records change the material, its ending, the modifier, its coverage, the kicked atoms or the angle.", "method": "Born–Oppenheimer molecular dynamics in plane-wave PAW DFT, with r²SCAN in VASP, a cutoff of 400 eV and no dipole correction. It has Γ alone, Gaussian smearing of 0.08 eV, whose free energy it follows, and the PAW files H, O and Si.", "search": "The kicked atoms are given one common velocity, and the rest start still, at 0 K. Velocity Verlet moves them on VASP's forces, with no thermostat and a time step that keeps each move under about 0.1 Å. As bonds stretch, the electrons are solved again from spin-polarised starts, and a lower state is taken. A trial near the threshold then goes back to about where that state became the lower. The energy that it still gains is added to the outward motion of the kicked atoms and their ligands. A trial ends once the leading atom has turned back, or has come clear, with whatever it carries, by 2.5 Å more than the covalent radii's sum and at least 4 Å, or by 0.8 Å less once it's over the whole slab and pulled by under 0.2 eV/Å. One that does neither in 1.6 ps or 700 steps, or that nears the slab's next image, counts as not leaving. One that is clear counts as leaving if it has energy to spare. That is its kinetic energy along the normal, less the binding that remains and the numerical drift of the total energy, of which a hot molecule, or one with atoms that weren't kicked, is charged only its rise's share. The binding comes from the slab and the fragment calculated apart, each neutral and as it stands. Kicks are tried until one that takes it off and one that doesn't lie within 6%. That assumes that a stronger kick never does less, which can fail where the atom runs into others or can take them with it. Where that seemed likely, a weaker kick was tried too.", "limits": "This is one site and one direction, and counts only the first flight. What leaves is taken to be neutral, and the electrons stay in their lowest state that was found. Their total spin is free to change, which a real flight may be too quick for, and would then cost more. There are no vibrations, which would spread the threshold, and no spin–orbit coupling, which would lower it for a heavy open-shell atom. It isn't the ion energy at which sputtering begins, since an ion passes on only part of its energy, and that has to be turned outwards.", "check_against_measurements": "Three thresholds in r²SCAN were checked against electron-beam damage. A threshold's largest part is the energy to free an atom, which was checked by 24 elements' cohesive energies, without zero-point or spin–orbit terms. In r²SCAN those are a mean of 0.36 eV (6%) off, and the differences between elements 0.51 eV (25%), of which 94% have the right sign. The three thresholds meet the marks that were set beforehand, and those differences miss theirs, of 20%. Neither check has a surface of this sort, so it's unchecked.", "slab": "H₁₄O₇₇Si₃₅, over 144 Å². The slab was cut from the bulk crystal, with five planes of Si. Its lowest layers are held at the bulk's places, and their cut bonds are capped with OH. Its top was annealed with the learned potential PET-MAD-S 1.6, and r²SCAN+rVV10 then chose among several forms. Its highest filled level lies at its back. Its lattice is r²SCAN+rVV10's, from our DFT code. Its free atoms were relaxed in r²SCAN in VASP, to a largest force of 0.02 eV/Å.", "threshold_in_r²SCAN": {"eV": 10.2, "between_eV": [9.953, 10.5], "found": "as the middle of those two kicks, to within 2.7%", "the_O_leaves_just_above_it_as": "O", "ratio_to_the_frozen_removal_energy": 1.13}, "the_kicked_atoms": {"about": "In r²SCAN, before the kick. Bonds are judged by distance, up to 1.25 times the covalent radii's sum, but none is counted between a compound's cations, and only one for an H on a non-metal. Bader's charges scatter by about 0.1 e between like atoms.", "kicked_mass_Da": 16.0, "depth_of_the_O_under_the_highest_atom_Å": 0.0, "bonds_to_the_rest_Å": {"O–Si": [1.61, 1.61]}, "Bader_charges_e": {"the_kicked_O": -1.61, "mean_of_the_atoms_that_hold_it": {"Si": 3.22}}, "the_slab's_gap_on_these_k_points_eV": 6.59}, "frozen_removal_energy": {"about": "The energy to take the kicked atoms far away with every atom frozen, theirs and the slab's, as single points on the r²SCAN structure. The slab and the free atoms are each neutral, and each the lowest that a few starting spins led to. The other methods start from r²SCAN's electronic states, and only rVV10 has long-range dispersion. Nothing relaxes, so it's more than a desorption energy.", "eV": {"r²SCAN": 9.03, "r²SCAN+rVV10": 9.1, "PBEsol": 9.23, "RPBE": 8.29, "HSE06": 8.78}, "the_methods": "agree that it costs energy", "spread_eV": 0.93, "spread_%_of_r²SCAN's": 10.3, "moments_in_r²SCAN_μB": {"free O": 2, "the slab that is left": 0.0}}, "trials_in_r²SCAN": [{"kick_eV": 9.953, "outcome": "the O turned back", "after_fs": 42, "steps_calculated": 28, "highest_rise_Å": 1.73, "gained_by_changes_of_spin_state_eV": 0.07, "drift_of_the_total_energy_%_of_the_kick": 1.0}, {"kick_eV": 10.5, "outcome": "O leaves", "after_fs": 79, "steps_calculated": 42, "highest_rise_Å": 2.94, "kinetic_energy_along_the_normal_eV": 0.24, "binding_that_remains_eV": 0.09, "spare_eV": 0.07, "gained_by_changes_of_spin_state_eV": 0.06, "drift_of_the_total_energy_%_of_the_kick": 0.8}, {"kick_eV": 12.94, "outcome": "O leaves", "after_fs": 36, "steps_calculated": 37, "highest_rise_Å": 2.91, "kinetic_energy_along_the_normal_eV": 3.23, "binding_that_remains_eV": 0.05, "spare_eV": 3.1, "gained_by_changes_of_spin_state_eV": 0.08, "drift_of_the_total_energy_%_of_the_kick": 0.6}], "the_slowest_flight_that_left": {"about": "In r²SCAN, after the kick of 10.5 eV. The rise, the kinetic energy and the pull are along the normal, for the centre of mass of the kicked atoms with any ligands that hung on them, less any that have broken away. Their moment is that within the PAW spheres, which hold only part of it.", "columns": ["fs", "rise_Å", "kinetic_energy_eV", "the_cell's_potential_energy_eV", "pull_back_eV_per_Å", "moment_μB"], "rows": [[4.93, 0.54, 8.46, 2.0, 6.83, 0.0], [10.93, 1.06, 4.47, 5.48, 7.6, 0.0], [20.11, 1.56, 1.47, 7.86, 1.84, 1.22], [33.93, 2.04, 0.67, 8.78, 1.28, 1.38], [54.65, 2.52, 0.31, 8.88, 0.36, 1.51]], "hardest_pull_eV_per_Å": 7.82, "at_a_rise_of_Å": 0.89, "as_O_comes_clear": {"angle_from_the_normal_deg": 41, "kinetic_energy_of_its_sideways_motion_eV": 0.18, "kinetic_energy_of_the_slab_eV": 1.1, "largest_move_of_an_atom_of_the_slab_Å": 0.71}}, "least_energy_of_a_particle_that_could_give_the_kick": {"about": "By the kinematics of one elastic head-on collision, from the r²SCAN threshold. They hold only for one direct hit from behind the atom, as by an electron that has crossed a thin foil, and aren't thresholds for a plasma's ions.", "an_ion_eV": {"He": 16.0, "Ne": 10.4, "Ar": 12.5, "Kr": 19.0, "Xe": 26.4}, "an_electron_keV": 69.8}, "tests_of_the_method": {"The frozen removal energy in r²SCAN on a shifted 2×2 mesh": {"eV": 9.04, "difference_eV": 0.01, "difference_%": 0.1}, "The frozen removal energy in r²SCAN with harder or semicore PAW files at 600 eV": {"eV": 9.04, "difference_eV": 0.01, "difference_%": 0.2}}, "structure": {"about": "In Å, with atoms counted from 0.", "cell": [[12.878, 0.0, 0.0], [-6.439, 11.153, 0.0], [0.0, 0.0, 21.9]], "symbols": ["Si", "Si", "Si", "Si", "Si", "Si", "Si", "O", "O", "O", "O", "O", "O", "O", "O", "O", "O", "O", "O", "O", "O", "Si", "Si", "Si", "Si", "Si", "Si", "Si", "O", "O", "O", "O", "O", "O", "O", "O", "O", "O", "O", "O", "O", "O", "Si", "Si", "Si", "Si", "Si", "Si", "Si", "O", "O", "O", "O", "O", "O", "O", "O", "O", "O", "O", "O", "O", "O", "Si", "Si", "Si", "Si", "Si", "Si", "Si", "O", "O", "O", "O", "O", "O", "O", "O", "O", "O", "O", "O", "O", "O", "Si", "Si", "Si", "Si", "Si", "Si", "Si", "O", "O", "O", "O", "O", "O", "O", "O", "O", "O", "O", "O", "O", "O", "H", "H", "H", "H", "H", "H", "H", "H", "H", "H", "H", "H", "H", "H", "O", "O", "O", "O", "O", "O", "O"], "positions": [[-0.493, 2.562, 3.098], [-1.413, 7.342, 3.098], [4.106, 0.968, 3.098], [3.186, 5.748, 3.098], [2.267, 10.528, 3.098], [7.786, 4.155, 3.098], [6.866, 8.935, 3.098], [0.478, 3.7, 3.697], [-0.442, 8.48, 3.697], [5.077, 2.107, 3.697], [4.157, 6.887, 3.697], [9.677, 0.514, 3.697], [8.757, 5.293, 3.697], [-5.042, 10.073, 3.697], [-2.709, 11.097, 4.291], [2.81, 4.724, 4.291], [1.891, 9.504, 4.291], [7.41, 3.131, 4.291], [6.49, 7.911, 4.291], [-0.869, 1.538, 4.291], [-1.789, 6.317, 4.291], [-3.974, 10.299, 4.89], [1.545, 3.926, 4.89], [0.625, 8.706, 4.89], [6.144, 2.333, 4.89], [5.224, 7.113, 4.89], [10.744, 0.739, 4.89], [-3.054, 5.519, 4.89], [1.939, 2.488, 5.489], [1.022, 7.268, 5.488], [6.539, 0.893, 5.484], [5.62, 5.674, 5.488], [4.704, 10.455, 5.489], [10.223, 4.082, 5.488], [-3.578, 8.86, 5.488], [-4.566, 11.149, 6.125], [0.95, 4.778, 6.123], [0.03, 9.556, 6.124], [5.55, 3.182, 6.125], [4.632, 7.964, 6.124], [10.15, 1.59, 6.124], [-3.649, 6.369, 6.124], [1.859, 1.482, 6.74], [0.939, 6.263, 6.739], [0.017, 11.042, 6.737], [5.539, 4.668, 6.739], [4.621, 9.45, 6.739], [10.142, 3.076, 6.739], [-3.66, 7.855, 6.739], [0.554, 1.579, 7.702], [-0.367, 6.361, 7.701], [-1.29, 11.141, 7.697], [4.232, 4.768, 7.699], [3.314, 9.55, 7.699], [8.835, 3.175, 7.699], [7.912, 7.953, 7.7], [3.1, 1.829, 7.72], [2.18, 6.608, 7.721], [7.697, 0.237, 7.717], [6.78, 5.011, 7.72], [5.861, 9.795, 7.722], [-1.495, 3.42, 7.72], [-2.42, 8.199, 7.72], [-1.366, 3.505, 9.336], [-2.29, 8.285, 9.336], [3.231, 1.913, 9.336], [2.311, 6.692, 9.336], [7.829, 0.319, 9.333], [6.911, 5.096, 9.336], [5.99, 9.878, 9.338], [-0.338, 4.664, 9.74], [-1.261, 9.444, 9.738], [4.262, 3.069, 9.738], [3.339, 7.85, 9.739], [8.861, 1.475, 9.736], [7.94, 6.255, 9.739], [-5.859, 11.035, 9.743], [1.778, 2.194, 9.968], [0.858, 6.974, 9.967], [6.375, 0.603, 9.963], [5.458, 5.378, 9.967], [4.536, 10.16, 9.968], [10.058, 3.787, 9.965], [-3.743, 8.566, 9.967], [0.508, 1.434, 9.328], [-0.413, 6.216, 9.327], [-1.335, 10.996, 9.324], [4.187, 4.621, 9.326], [3.266, 9.402, 9.326], [8.788, 3.027, 9.325], [7.865, 7.807, 9.327], [0.299, 1.628, 2.0], [-0.621, 6.408, 2.0], [4.898, 0.035, 2.0], [3.978, 4.815, 2.0], [3.058, 9.595, 2.0], [8.578, 3.222, 2.0], [7.658, 8.001, 2.0], [-1.658, 3.46, 2.441], [-2.578, 8.24, 2.441], [2.942, 1.867, 2.441], [2.022, 6.647, 2.441], [7.541, 0.274, 2.441], [6.621, 5.054, 2.441], [5.701, 9.833, 2.441], [0.004, 0.703, 2.009], [-0.916, 5.483, 2.009], [-1.836, 10.263, 2.009], [3.683, 3.89, 2.009], [2.764, 8.669, 2.009], [8.283, 2.296, 2.009], [7.363, 7.076, 2.009], [10.314, 3.192, 2.192], [-3.484, 7.972, 2.192], [2.035, 1.599, 2.192], [1.115, 6.379, 2.192], [6.634, 0.006, 2.192], [5.714, 4.786, 2.192], [4.794, 9.565, 2.192], [-0.836, 2.093, 9.893], [-1.757, 6.873, 9.892], [3.76, 0.499, 9.89], [2.843, 5.279, 9.891], [1.919, 10.058, 9.887], [7.443, 3.683, 9.891], [6.52, 8.464, 9.891]], "held_atoms": [0, 1, 2, 3, 4, 5, 6, 7, 8, 9, 10, 11, 12, 13, 14, 15, 16, 17, 18, 19, 20, 21, 22, 23, 24, 25, 26, 27, 91, 92, 93, 94, 95, 96, 97, 98, 99, 100, 101, 102, 103, 104, 105, 106, 107, 108, 109, 110, 111, 112, 113, 114, 115, 116, 117, 118], "kicked_atoms": [77], "direction_of_the_kick": [0, 0, 1], "moves_of_over_0.2_Å_by_the_end_of_the_trial_at_10.5_eV": {"O 28": [-0.05, 0.18, 0.32], "O 52": [0.02, -0.21, 0.1], "O 56": [0.06, 0.02, 0.21], "O 61": [0.03, -0.18, 0.09], "Si 65": [-0.23, -0.08, 0.28], "O 72": [-0.46, 0.03, 0.54], "O 76": [-0.02, -0.01, 0.28], "O 77": [0.28, -1.02, 2.94], "Si 84": [0.22, 0.0, 0.25], "Si 87": [-0.12, -0.12, 0.11], "O 119": [0.4, 0.21, 0.43], "O 121": [0.01, -0.01, 0.29]}}, "run_times": ["r²SCAN relaxation in VASP (126 atoms): 450 s on 32 vCPUs (AMD EPYC).", "single point in VASP (r²SCAN), 8 runs (125 to 126 atoms): 136 to 304 s each on 32 vCPUs (AMD EPYC, Intel Xeon).", "single points of a free atom or molecule in VASP, in several spin states (r²SCAN), 2 runs (1 atoms): 37 to 46 s each on 16 vCPUs (AMD EPYC).", "a leg of a r²SCAN trajectory in VASP, 5 runs (126 atoms): 746 to 4,679 s each on 32 vCPUs (AMD EPYC, Intel Xeon).", "single points in VASP (r²SCAN, r²SCAN+rVV10, PBEsol, RPBE), 2 runs (125 to 126 atoms): 190 to 833 s each on 32 vCPUs (AMD EPYC, Intel Xeon).", "single points of a free atom or molecule in VASP, in several spin states (r²SCAN, r²SCAN+rVV10, PBEsol, RPBE) (1 atoms): 45 s on 16 vCPUs (AMD EPYC).", "r²SCAN single point in VASP, with Bader's charges by critic2 (126 atoms): 130 s on 32 vCPUs (AMD EPYC).", "single points in VASP (r²SCAN, HSE06), 2 runs (125 to 126 atoms): 520 to 608 s each on 32 vCPUs (AMD EPYC, Intel Xeon).", "single points of a free atom or molecule in VASP, in several spin states (r²SCAN, HSE06) (1 atoms): 55 s on 16 vCPUs (AMD EPYC)."]}